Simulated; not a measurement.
{"formula": "Zn2TeSe", "space_group": "I-42d", "property": "point defect", "of": {"defect": "F on Se's site"}, "method": {"name": "r²SCAN+rVV10 supercell at one k-point, searched from several starting structures in PBEsol, corrected for its size, and set against HSE06's band edges", "program": "VASP 6.6.1, with our DFT code for the band edges and the permittivity, and pydefect 0.10.1 for the correction", "known_error": "Twenty donors' levels were 0.15 eV from measured ones on average, but the seven deeper than 0.1 eV were 0.4 off and the worst 1.4; formation energies were 0.5 eV off for Schottky and Frenkel pairs, nearly all in halides, and a like calculation of neutral oxygen vacancies was 0.8 eV off."}, "notes": ["Charges from +1 to −1 were calculated, in a supercell of 48 atoms whose images lie 11.0 Å apart. There, at one mean-value k-point, away from Γ, VASP relaxed ten defect structures with PBEsol, and then, with r²SCAN+rVV10, the best at each charge that the defect held. A relaxation stops, often at its first step in the second functional, once it is predicted to gain under 4 meV more in the first or 8 meV in the second, and that gain is counted. One that runs out of steps may have up to 50 meV left. The size correction (after Kumagai and Oba) uses a static permittivity of 10.0.", "F₂ is taken as no richer than at 1000 K and 1 bar, and all else is at 0 K.", "Only the nearest neighbours are listed, so longer bonds may be left out.", "The remaining notes are on the crystal's structure and ground state.", "The gap in r²SCAN+rVV10 is typically 20 to 30% too narrow, by our tests.", "With spin–orbit coupling a gap in r²SCAN+rVV10 is usually too narrow, so it needn't be nearer the real one than the gap without."], "values": {"host_band_gap_eV": 2.28, "stable_charges": [1, -1], "transition_levels": [{"charges": "+1/-1", "above_valence_band_eV": 1.4, "below_conduction_band_eV": 0.89}], "formation_energy_with_fermi_level_at_valence_band_top_eV": {"+1": 0.34, "0": 2.13, "-1": 3.13}, "formation_energy_with_fermi_level_in_mid_gap_eV": 1.48, "growth_for_these_energies": {"favours_the_defect": "most", "chemical_potentials_from_elements_at_0_K_eV": {"F": -3.93, "Se": -1.66}, "in_equilibrium_with": ["the phases into which the crystal would decompose, in its place", "elemental Zn", "solid ZnSe from the Materials Project", "solid ZnF₂ from the Materials Project"]}, "capture_of_a_carrier": {"charge_before": 0, "captures": "electron", "zero_phonon_line_eV": 1.28, "relaxation_energy_eV": 0.96, "mean_phonon_energy_meV": 15, "huang_rhys_factor": 65.8, "classical_barrier_to_nonradiative_capture_eV": 0.03, "emission_peak_if_radiative_eV": null, "emission_width_at_300_K_eV": null}}, "structure": {"cell": {"a": 5.861, "c": 11.712}, "sites": [["Zn", "8d", 0.274, 0.25, 0.125], ["Te", "4a", 0, 0, 0], ["Se", "4b", 0, 0, 0.5]], "relaxed_in": "r²SCAN+rVV10", "starting_structure": "a calculated one from the Alexandria database"}, "ground_state": {"method": "r²SCAN+rVV10", "program": "our DFT code", "energy_above_hull_meV_per_atom": 14, "magnetic_order": "none"}, "notes_on_the_results": {"notes": ["Aligned by the mean electrostatic potential, HSE06's valence-band top lies 0.28 eV below r²SCAN+rVV10's, and its conduction-band bottom 0.24 eV above r²SCAN+rVV10's, whose gap is 1.77 eV with the supercell's settings. These values leave out spin–orbit coupling, which narrows the ground state's gap by 0.19 eV. Unless it is said below, a deep level stays put while those edges move, so its depth changes by that edge's shift.", "The level (+1/−1) takes more than one electron at once (negative U), and there the charge 0 lies 0.40 eV higher.", "At a charge of +1, it has 2 Zn at 1.99 Å, where Se had 4 Zn at 2.46 Å (of which 2 Zn are now 3.49 to 3.55 Å away), and lies 0.7 Å off the site. At a charge of −1, it has 2 Zn at 1.98 Å, where Se had 4 Zn at 2.46 Å (of which 2 Zn are now 2.92 to 3.05 Å away), and lies 1.2 Å off the site, and 2 Zn atoms have moved 0.7 to 0.8 Å towards the defect's site.", "These energies put the crystal 14 meV per atom above its competing phases of other formulas, which is within the functional's error, so it is taken as level with them, which narrows the chemical potentials' range or fixes them.", "At a charge of 0 the defect can capture an electron from the conduction-band bottom, which frees 1.28 eV. The atoms then move, by 5.9 amu^½ Å in mass-weighted distance, and give 0.96 eV to phonons, so the emission peaks at 0.32 eV. Of that relaxation, 0.08 eV is the correction for the cell's size, mostly for the ions' polarisation beyond it. The motion and its forces are only those within the cell. By the forces that set off that motion, the phonons' mean energy is 15 meV, and so the Huang–Rhys factor is 66. That makes the band 0.28 eV wide at half its height in the cold, and 0.53 eV at 300 K. The two states' parabolas cross 0.03 eV up, which is the classical barrier to capture without light. Any error in HSE06's gap passes into these energies. This capture is at the level (0/−1), 1.00 eV above the valence-band top and 1.28 eV below the conduction-band bottom. That isn't among the levels above, since the state at a charge of 0 misses being stable by 0.40 eV where it comes nearest. In that state, with one unpaired electron and 46% of the atoms' spin on two Zn, it has 2 Zn at 2.02 Å, where Se had 4 Zn at 2.46 Å (of which 2 Zn are now 2.91 Å away), and lies 0.9 Å off the site. Stiff modes rule the phonons' mean energy, so the Huang–Rhys factor is a lower bound. By these energies so much of what the capture frees goes to phonons that it would hardly give light, so its peak and width are only for information. In our tests in GaN, this method's emission peaks were 0.15 to 0.9 eV too low.", "The remaining notes are on the crystal's structure and ground state.", "An estimate puts this formula's other structure higher. It rests on a stored DFT result in our DFT code's r²SCAN, shifted by a fit to the scale of our DFT code's r²SCAN+rVV10. Only the shift depends on a structure that a learned potential relaxed."]}, "run_times": {"this_property": ["Our DFT code, r²SCAN single point, 2 runs (8 atoms): 8 s (75 k-points) and 12 s (200 k-points) on 4 vCPUs (AMD EPYC).", "Our DFT code, r²SCAN single point with band energies, 3 runs (8 atoms): from 9 s (75 k-points, bands at 13 k-points) to 35 s (75 k-points, bands at 49 k-points) on 4 vCPUs, summing to 61 s.", "Our DFT code, HSE06 single point with band energies (8 atoms, 75 k-points, bands at 1 k-point): 37 s on 16 vCPUs (AMD EPYC).", "Our DFT code, r²SCAN DFPT Γ-point phonons, permittivity and Born charges with their ground state (8 atoms, 75 k-points, 7×7×7 k-mesh for the density and further k-points of its own for the field's response): 44 s on 16 vCPUs (AMD EPYC).", "pydefect, finite-size charge corrections, 10 runs: 2 s each on 4 vCPUs, summing to 20 s.", "Its runs, timed or not, include those on the perfect crystal, and any on an element, but not those behind its hull of competing phases."]}}